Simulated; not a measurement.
{"material": "amorphous La₆₆Si₂₅Sr₉ oxynitride with 21% N", "family": "amorphous high-κ oxides", "design": {"base": "La", "second": "Sr", "second_percent": 9, "third": "Si", "third_percent": 25, "fourth": null, "fourth_percent": 0, "nitrogen": 21}, "nominal_atomic_percent": {"La": 27.16, "N": 12.36, "O": 46.49, "Si": 10.29, "Sr": 3.7}, "method": "One cell of this glass, which learned potentials quenched from the melt and DFT then relaxed. One cell's values scatter about the glass's. Springs kept the hot anions from pairing. So fast a quench leaves more disorder than a real glass has, and the composition may really crystallise or unmix. VASP then calculated the cells in r²SCAN+rVV10 at one k-point, without spin. A cell counts as relaxed if no force is over 0.15 eV/Å. A learned potential proposes how the ions follow a strain or a field, and directions in which it slides are pinned. That can leave one cell's modulus a fifth too high. The moduli are Voigt's averages, an upper bound. Neighbours are counted within 1.32 times the cation's usual distance to its three nearest anions, and their means are over the cations. The mean bond length averages each kind of bond's median. The formation energy is from the elements' crystals and molecules, whose runs had their own cutoff and k-meshes, with no correction. The electrons' responses are plain r²SCAN's. The spectrum is of independent electrons on a finer mesh, with the empty bands raised by HSE06's shift. Tauc's line is fitted where α is 30,000 to 200,000 per cm, and no gap is given where it ends well below the cells' lowest transitions. The index is at 633 nm, from ε∞ in a finite field, with that spectrum's dispersion.", "check_against_measurements": {"summary": "Against measurements on dense films and bulk glasses of oxides and oxynitrides, this method's mean error, and its root-mean-square error in a change, were: density 1% low and 5% (45 cases); Young's modulus 18% low and 21% (29 cases); index 1% high and 3% (34 cases); dielectric constant κ 3% low and 37% (76 cases); Tauc gap 13% low and 23% (31 cases, and 1 with no value). Over amorphous materials of all sorts, they were 1% high and 2% for 50 bond lengths, and 1% high and 13% for 53 coordination numbers. No formation energy or thermal conductivity was compared.", "properties": {"density": {"bar": "met", "least_change_taken_as_resolved": "12%"}, "Young's modulus": {"bar": "missed, with an error in a change of 21% (23% among films), against a bar of 11% and 64% for predicting no change", "least_change_taken_as_resolved": "26%"}, "refractive index": {"bar": "missed, with an error in a change of 4.1% among films, against a bar of 3.5% and 19% for predicting no change", "least_change_taken_as_resolved": "7%"}, "dielectric constant κ": {"bar": "missed, with an error in a change of 37% (45% among films), against a bar of 15% and 90% for predicting no change", "least_change_taken_as_resolved": "57%"}, "Tauc gap": {"bar": "missed, with an error in a change of 23%, against a bar of 9% and 39% for predicting no change", "least_change_taken_as_resolved": "26%"}, "mean bond length": {"bar": "missed, with an error in a change of 2.7% among films, against a bar of 2% and 22% for predicting no change", "least_change_taken_as_resolved": "4%"}, "mean coordination number": {"bar": "missed, with an error in a change of 13% (15% among films), against a bar of 10% and 69% for predicting no change", "least_change_taken_as_resolved": "17%"}}}, "known_limit": "In the comparison with measurements, five of nine films with much La or Zr had a calculated κ of 1.6 to 1.8 times the measured one, though two of LaLuO₃ had a third too little. So a rise in κ that comes from adding either may not be real.", "atoms_in_the_cell": {"La": 26, "N": 12, "O": 45, "Si": 10, "Sr": 4}, "density_g_per_cm3": 5.451, "youngs_modulus_gpa": 83.64, "mean_coordination": 5.9, "mean_bond_length_angstrom": 2.382, "formation_energy_ev_per_atom": -3.047, "bulk_modulus_gpa": 86.056, "shear_modulus_gpa": 31.255, "failures": [], "structure_from_the_learned_potential": {"cubic_cell_side_angstrom": 11.645, "positions_angstrom": {"La": [[1.981, 11.334, 7.464], [7.075, 5.007, 6.51], [5.944, 10.663, 2.811], [6.645, 11.515, 6.455], [5.662, 5.528, 9.673], [0.605, 8.002, 6.541], [2.999, 9.209, 4.165], [0.009, 3.519, 6.587], [8.674, 8.354, 8.445], [4.44, 8.486, 7.794], [5.695, 2.819, 3.761], [3.214, 3.252, 1.27], [8.816, 6.884, 0.794], [3.647, 7.181, 0.547], [6.221, 9.252, 10.901], [6.624, 1.727, 0.076], [5.592, 6.771, 3.438], [9.779, 5.002, 9.269], [0.99, 0.822, 3.144], [0.6, 8.913, 1.566], [1.162, 6.677, 9.567], [10.278, 3.028, 0.549], [9.083, 1.448, 3.72], [3.405, 5.385, 6.147], [11.603, 5.79, 3.46], [9.367, 10.679, 0.766]], "N": [[4.844, 1.713, 5.956], [7.373, 4.154, 1.932], [1.959, 8.756, 11.135], [11.574, 10.652, 11.347], [5.257, 11.521, 10.659], [5.399, 3.758, 11.485], [2.646, 2.768, 6.778], [4.425, 8.853, 2.148], [2.215, 5.018, 11.229], [1.56, 1.382, 0.708], [6.37, 6.436, 0.479], [10.954, 5.548, 11.609]], "O": [[1.903, 10.543, 2.574], [3.081, 2.627, 3.908], [10.761, 7.106, 8.227], [1.325, 6.643, 1.599], [5.176, 6.398, 7.414], [11.458, 1.068, 7.547], [11.155, 1.481, 5.03], [5.366, 4.814, 4.923], [7.11, 10.651, 0.976], [7.089, 7.081, 5.424], [2.335, 6.914, 7.667], [5.127, 3.862, 7.764], [8.814, 1.336, 1.27], [1.825, 11.519, 10.044], [3.605, 7.052, 4.545], [7.796, 6.144, 8.685], [6.645, 0.934, 8.557], [9.128, 0.474, 6.32], [0.752, 5.46, 5.509], [10.505, 11.339, 2.849], [11.373, 10.556, 5.996], [7.473, 8.946, 3.64], [2.53, 9.392, 6.455], [9.076, 6.0, 3.187], [4.736, 4.958, 2.117], [6.616, 9.243, 8.612], [0.417, 4.433, 8.635], [4.522, 11.018, 7.935], [8.555, 8.678, 10.81], [9.447, 3.69, 7.401], [8.279, 9.348, 6.14], [4.095, 1.704, 8.814], [9.944, 3.598, 2.935], [0.865, 4.14, 1.812], [11.338, 1.652, 10.416], [4.567, 7.589, 10.057], [6.978, 0.685, 4.221], [5.67, 9.425, 5.433], [8.771, 3.196, 10.487], [4.995, 1.318, 1.856], [0.448, 8.107, 4.089], [2.442, 0.425, 5.151], [7.953, 3.766, 4.527], [9.963, 8.609, 1.771], [0.78, 9.475, 8.745]], "Si": [[6.06, 4.83, 1.008], [0.889, 5.317, 0.628], [8.528, 4.459, 3.141], [3.198, 1.861, 5.357], [1.101, 9.915, 10.275], [0.665, 0.575, 11.167], [5.15, 0.379, 9.097], [10.759, 0.393, 6.233], [4.299, 2.536, 7.381], [7.135, 8.674, 5.215]], "Sr": [[1.885, 2.923, 9.645], [9.943, 9.38, 4.172], [3.375, 11.129, 0.561], [9.199, 1.603, 8.692]]}}, "structure_relaxed_by_dft": {"cubic_cell_side_angstrom": 11.605, "positions_angstrom": {"La": [[1.982, 11.308, 7.439], [7.059, 4.988, 6.501], [5.916, 10.634, 2.779], [6.637, 11.469, 6.445], [5.639, 5.499, 9.64], [0.612, 7.965, 6.504], [3.012, 9.205, 4.171], [0.007, 3.505, 6.565], [8.655, 8.334, 8.398], [4.428, 8.434, 7.735], [5.675, 2.811, 3.739], [3.206, 3.24, 1.259], [8.782, 6.864, 0.795], [3.639, 7.139, 0.547], [6.197, 9.198, 10.86], [6.612, 1.729, 0.064], [5.589, 6.756, 3.439], [9.755, 4.98, 9.236], [0.989, 0.836, 3.128], [0.611, 8.885, 1.576], [1.168, 6.695, 9.546], [10.248, 3.021, 0.552], [9.057, 1.443, 3.715], [3.393, 5.341, 6.113], [11.539, 5.774, 3.433], [9.341, 10.642, 0.758]], "N": [[4.826, 1.712, 5.929], [7.341, 4.122, 1.926], [1.966, 8.725, 11.107], [11.535, 10.61, 11.297], [5.224, 11.473, 10.646], [5.362, 3.752, 11.445], [2.617, 2.746, 6.764], [4.422, 8.819, 2.146], [2.21, 5.026, 11.176], [1.542, 1.4, 0.683], [6.346, 6.426, 0.488], [10.899, 5.536, 11.585]], "O": [[1.909, 10.523, 2.568], [3.057, 2.644, 3.891], [10.708, 7.078, 8.185], [1.325, 6.618, 1.601], [5.182, 6.352, 7.369], [11.436, 1.057, 7.538], [11.128, 1.48, 5.018], [5.367, 4.806, 4.894], [7.084, 10.626, 0.947], [7.114, 7.059, 5.419], [2.343, 6.855, 7.642], [5.096, 3.837, 7.761], [8.778, 1.339, 1.286], [1.822, 11.481, 9.997], [3.603, 7.046, 4.559], [7.778, 6.133, 8.685], [6.616, 0.931, 8.548], [9.1, 0.473, 6.317], [0.75, 5.426, 5.468], [10.489, 11.298, 2.837], [11.344, 10.508, 5.972], [7.445, 8.909, 3.602], [2.521, 9.363, 6.444], [9.016, 5.986, 3.189], [4.724, 4.936, 2.125], [6.595, 9.225, 8.581], [0.408, 4.414, 8.608], [4.499, 10.967, 7.91], [8.533, 8.679, 10.767], [9.392, 3.686, 7.371], [8.256, 9.359, 6.11], [4.057, 1.674, 8.793], [9.923, 3.592, 2.928], [0.858, 4.119, 1.804], [11.261, 1.64, 10.362], [4.522, 7.543, 9.999], [6.949, 0.672, 4.201], [5.649, 9.391, 5.411], [8.706, 3.188, 10.468], [4.964, 1.342, 1.853], [0.441, 8.077, 4.069], [2.432, 0.42, 5.114], [7.928, 3.721, 4.513], [9.932, 8.572, 1.775], [0.779, 9.422, 8.711]], "Si": [[6.039, 4.812, 1.007], [0.886, 5.299, 0.62], [8.493, 4.435, 3.13], [3.18, 1.864, 5.336], [1.103, 9.878, 10.236], [0.644, 0.574, 11.114], [5.121, 0.359, 9.08], [10.733, 0.384, 6.221], [4.274, 2.509, 7.363], [7.124, 8.654, 5.189]], "Sr": [[1.881, 2.915, 9.609], [9.913, 9.352, 4.152], [3.349, 11.104, 0.56], [9.176, 1.609, 8.678]]}}, "run_times": ["melt and quench on the learned potential PET-MAD-S 1.6 (with VASP's single points, to correct its pressure), 6 runs (97 to 102 atoms): 8,352 to 12,024 s each on 4 vCPUs (AMD EPYC).", "r²SCAN+rVV10 relaxation in VASP, 6 runs (97 to 102 atoms): 339 to 1,983 s each on 16 vCPUs (AMD EPYC, Intel Xeon).", "r²SCAN response to a field in VASP, 4 runs (97 to 102 atoms): 2,651 to 4,589 s each on 16 vCPUs (AMD EPYC, Intel Xeon).", "r²SCAN+rVV10 force constants in VASP, 4 runs (97 to 102 atoms): 1,047 to 1,506 s each on 16 vCPUs (AMD EPYC, Intel Xeon).", "r²SCAN+rVV10 elastic constants in VASP, 6 runs (97 to 102 atoms): 2,400 to 5,164 s each on 16 vCPUs (AMD EPYC, Intel Xeon).", "HSE06 levels in VASP, 4 runs (97 to 102 atoms): 399 to 513 s each on 16 vCPUs (AMD EPYC, Intel Xeon).", "r²SCAN optical spectrum in VASP, 4 runs (97 to 102 atoms): 1,086 to 2,018 s each on 16 vCPUs (AMD EPYC).", "r²SCAN response to a field in VASP (again, by damped steps, as the Born charges had missed their sum rule) (100 atoms): 3,193 s on 16 vCPUs (Intel Xeon)."]}